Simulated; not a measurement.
{"formula": "LaAu", "space_group": "Pnma", "property": "relaxed structure and ground state", "method": {"name": "LAK", "program": "VASP 6.6.1", "in_general": "The crystal is relaxed with density functional theory in VASP, a plane-wave PAW code, using LAK, a meta-GGA functional, with spin. DFT starts from a learned potential's guess (PET-MAD or PET-OMat) where that lies near the starting structure, and from the starting structure too where the guess goes far. A few collinear magnetic orders are tried wherever a moment survives, and the relaxation keeps the starting symmetry unless such an order lowers it. All this is at 0 K, for perfectly ordered crystals, without zero-point energy, spin–orbit coupling, a Hubbard U or long-range dispersion forces. VASP gives the energies, forces and stresses, and our own optimiser moves the atoms and the cell, with the stress corrected for the finite cutoff."}, "values": {"volume_Å3_per_atom": 29.51, "density_g_per_cm3": 9.45, "formation_energy_eV_per_atom": -0.857, "band_gap_eV": 0.0, "magnetic_order": "none"}, "structure": {"cell": {"a": 7.769, "b": 5.015, "c": 6.061}, "sites": [["La", "4c", 0.1874, 0.25, 0.1478], ["Au", "4c", 0.0429, 0.25, 0.6575]], "relaxed_in": "LAK", "starting_structure": "a calculated one from the Materials Project", "before_relaxation": {"space_group": "Pnma", "cell": {"a": 7.651, "b": 4.894, "c": 5.885}, "sites": [["La", "4c", 0.1878, 0.25, 0.147], ["Au", "4c", 0.0399, 0.25, 0.6513]]}}, "notes_on_the_results": {"notes": ["Relaxed LaAu: space group Pnma, 8 atoms in the primitive cell, 29.51 Å³ per atom, 9.45 g/cm³", "Neighbours: La has 7 Au at 3.18 to 3.32 Å. Au has 7 La at 3.18 to 3.32 Å and 2 Au at 3.22 Å.", "Formation energy: −0.857 eV per atom, from double hcp La (space group P6_3/mmc, antiferromagnetic in LAK, unlike the real metal) and fcc Au (space group Fm-3m).", "Magnetism: no moments. No lower state came from starting with parallel spins. The relaxation ended with a net 0.20 μB in its cell of 8 atoms, which counts as only a trace, so the final run had no spin.", "Band gap (LAK): none, so it is a metal. The density of states at the Fermi level, averaged over about 0.1 eV, is 0.81 per eV per atom."]}, "run_times": {"this_calculation": ["VASP, LAK single point, 3 runs (8 atoms, light settings): from 4.5 min (96 k-points) to 14 min (96 k-points, spin-polarised) on 4 vCPUs (AMD EPYC), summing to 27 min.", "VASP, LAK single point (8 atoms, 200 k-points): 14 min on 16 vCPUs (AMD EPYC).", "The learned potential PET-OMat, finite-difference Hessian to precondition DFT's relaxation, 2 runs (8 atoms): 7 to 9 s each on 4 vCPUs (Intel Xeon).", "VASP, LAK relaxation, 2 runs (8 atoms, 90 k-points, spin-polarised, 5 steps): 20 to 25 min each on 16 vCPUs.", "VASP, LAK single point with band energies (8 atoms, 180 k-points, bands at 116 k-points): 16 min on 16 vCPUs (AMD EPYC).", "Together these used 22 vCPU-hours."]}}